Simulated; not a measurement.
{"formula": "Ti3AlC", "space_group": "Pm-3m", "property": "orbital make-up of the electronic states", "method": {"name": "r²SCAN, with Löwdin's projections of the states", "program": "our DFT code", "known_error": "In our tests on 61 crystals, our DFT code and VASP agreed within 0.05 eV on a centre and 1 point on a share nine times in ten, but another choice of orbitals often changes a share by 10 to 60% of itself, and typically moves a centre by 0.1 eV, or by 0.3 for an early metal's d and 0.7 for a metal's p."}, "notes": ["Our DFT code projects the states on free atoms' orbitals, made orthogonal by Löwdin's method, and our own script averages over energy, so counts and shares are approximate.", "A shell's centre is the mean energy of the middle 80% of its filled states, over all its element's atoms, and its marks are the means around their 10% and 90% points. Its count includes its share of the bonds, so a formally empty shell has one too.", "Energies are from the Fermi level, and states are counted down to −17 eV. A shell may have gaps between its marks, so its centre is a mean and needn't be a level. Weight in a distant band can pull a mark far out, and the centre too.", "Densities of states are of both spins, and are converged to about 5%, except beside narrow peaks and in dips. Those at the Fermi level are averaged over about 0.1 eV, so beside a steep edge they take in its tail.", "The rest of the states lies in shells that aren't named, such as most elements' outer s, or in no orbital, as between the atoms. Most metals' empty p shells aren't projected on, so their neighbours' counts and shares take in part of that weight."], "values": {"filled_shells": {"Ti 3d": {"electrons_per_atom": 2.9, "centre_eV": -2.22, "lower_mark_eV": -5.7, "upper_mark_eV": -0.4}, "Al 3p": {"electrons_per_atom": 2.6, "centre_eV": -2.47, "lower_mark_eV": -4.9, "upper_mark_eV": -1.7}, "C 2p": {"electrons_per_atom": 3.4, "centre_eV": -3.87, "lower_mark_eV": -5.5, "upper_mark_eV": -2.5}}, "states_at_the_fermi_level_per_eV_per_atom": 0.53, "mean_states_per_eV_per_atom_in_ranges_from_the_fermi_level": {"−1.5 to 0 eV": 0.4, "−0.3 to 0 eV": 0.51, "0 to 0.3 eV": 0.66, "0 to 1.5 eV": 0.99}, "shares_at_the_fermi_level_percent": {"Ti 3d": 93, "C 2p": 1, "Al 3p": 1, "the rest": 5}, "states_at_the_fermi_level_per_eV_per_atom_of_its_element": {"Ti 3d": 0.82, "Al 3p": 0.028, "C 2p": 0.03}}, "structure": {"cell": {"a": 4.167}, "sites": [["Ti", "3c", 0, 0.5, 0.5], ["Al", "1a", 0, 0, 0], ["C", "1b", 0.5, 0.5, 0.5]], "relaxed_in": "r²SCAN", "starting_structure": "a calculated one from the Materials Project"}, "ground_state": {"method": "r²SCAN", "program": "our DFT code", "energy_above_hull_meV_per_atom": 0, "magnetic_order": "none"}, "notes_on_the_results": {"notes": ["Within 1.5 eV of the Fermi level the density of states, per eV and atom and averaged over about 0.1 eV, is highest (1.76) at +0.70 eV. It stays above half of that from +0.38 to +0.88 eV. Within 1.5 eV of the Fermi level it is lowest (0.16) at −1.45 eV."]}, "run_times": {"this_property": ["Our DFT code, r²SCAN single point with density of states (5 atoms, 9×9×9 k-mesh, 16×16×16 k-mesh for the density of states): 7 s on 4 vCPUs (AMD EPYC)."]}}